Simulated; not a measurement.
{"material": "amorphous SiO₂/largely crystalline HfO₂ with an oxide layer of 75% Sn and 25% Ce", "family": "dipole layers between amorphous silica and largely crystalline hafnia", "design": {"dopant": "Sn", "codopant": "Ce", "share": 25}, "added_cations_1e14_per_cm2": {"Ce": 1.81, "Sn": 5.44}, "method": "Learned potentials made this structure. NEP89 quenched the two films, and PET-MAD relaxed them, and then, with every mass set to 25 u, melted the middle of the stack at 5000 K, held it at 3200 K for 4.5 ps, cooled it to 1400 K in 9 ps and then to 100 K, and relaxed it. r²SCAN at 500 eV (PAW, Γ point, dipole correction) then relaxed it for up to 12 steps, towards 0.12 eV/Å. Atoms tagged 0 stayed where the potentials put them, and those tagged 2 moved as one body. The undoped stacks' and crystalline oxides' values were calculated beforehand in the DFT code, with the same PAW files. A threshold shift is the vacuum step of a blank, which is the same stack with a layer of HfO₂, less this stack's.", "check_against_measurements": "This method missed its check: for six elements, differences between mean shifts were 0.32 V off, where 0.25 was allowed and predicting no change gives 0.44. That supports a large change's direction, and not its size. The other quantities are unchecked. No measured shift was compared for Ce. No measured shift was compared for Sn.", "limits": "There is no silicon channel, gate metal or fixed charge, and the layer was put at the interface by hand. The potentials have no explicit long-range electrostatics. PET-MAD's energies favour large dipoles more than r²SCAN's do, so it probably exaggerates differences between layers. The slab's free faces can set its gap. The melt's height is fixed by an assumed volume for each oxide, which the added thickness mostly repeats.", "note": "This is one small glass. Its step scatters from glass to glass by 0.6 to 1.2 V, depending on the layer, so only the mean of many is a prediction. A state's shares are as the DFT code divides it among the atoms, and another division would give other shares.", "zero_of_the_shifts": "The blank only adds HfO₂ to HfO₂, which should shift nothing, yet its vacuum step lies 0.26 ± 0.05 V from that of the stack with no layer, for an unknown cause. So the zero of these shifts is unsure by about that much, and those from the blank were mostly more negative than the measured ones. This layer's mean shift is negative from the blank and positive from the stack with no layer, so the calculation doesn't show which way it moves a threshold.", "threshold_shift_of_all_cells_V": {"mean": -0.17, "standard_error": 0.061, "cells": 120, "mean_from_the_stack_with_no_layer": 0.108}, "r2SCAN": {"vacuum_step_hafnia_less_silica_eV": -0.96, "slab_gap_eV": 1.316, "highest_filled_state_shares": {"O": 0.96, "Si": 0.0, "Hf": 0.04, "Sn": 0.0, "Ce": 0.0}, "lowest_empty_state_shares": {"O": 0.03, "Si": 0.0, "Hf": 0.0, "Sn": 0.0, "Ce": 0.97}, "threshold_shift_V": -0.13, "largest_force_left_eV_per_angstrom": 0.1, "dopants": {"Ce": {"effective_coordination_number": 3.59, "oxygen_bond_angstrom": 2.131, "share_of_its_oxygens_on_Si": 0.29, "share_of_its_oxygens_on_Hf": 0.29}, "Sn": {"effective_coordination_number": 4.97, "oxygen_bond_angstrom": 2.036, "share_of_its_oxygens_on_Si": 0.27, "share_of_its_oxygens_on_Hf": 0.69}}, "Si_O_Si_bridges": 42, "oxygens_on_one_Si": 12, "O_O_bonds": 0}, "structure_from_the_learned_potentials": {"cell_angstrom": [10.5, 10.5, 29.0], "elements": "O O O Si O O Si Si O O O O O O Si O O Si Si O O O Si O O Si Si Si Si O O O Si Si O O O O O O O O O Si O Si O O O O O O Si Si Si O Si O Si O Si O O Si O Si Si O O O O O O O Hf Hf O O O Hf O O O Hf O Hf Hf O O O O Hf O Hf O O Hf O Hf O Hf O O Hf O Hf O O O O O O Hf O O O O Hf Hf Hf O O O O O Hf O Hf O O O Hf Hf Hf O O Hf O Hf O O O O O O O Sn Sn O O O O O O O Ce O O O Ce Sn O O Sn Sn O Sn O", "tags": "010101000100110001111001111100000010100001110011001100111000000011110011212111122111122221111111211112222122122221112211222111121211211221221121111111111111111111111111", "positions_angstrom": [[1.491, 1.993, 8.658], [4.719, 4.943, 10.443], [9.067, 2.102, 5.153], [5.188, 8.237, 15.207], [9.126, 8.83, 7.31], [4.685, 4.294, 14.914], [10.117, 4.784, 8.034], [3.852, 3.66, 6.322], [1.049, 8.034, 7.377], [6.679, 6.574, 10.234], [8.272, 7.332, 5.31], [5.706, 0.946, 7.88], [7.18, 1.943, 9.828], [0.128, 10.219, 8.808], [5.2, 6.271, 6.936], [8.322, 10.027, 5.115], [3.523, 3.583, 7.882], [0.407, 1.15, 9.512], [2.712, 0.506, 10.913], [2.198, 3.855, 10.364], [6.216, 5.178, 12.431], [2.605, 4.09, 5.409], [10.39, 8.672, 8.313], [2.056, 7.166, 9.489], [0.522, 4.637, 12.399], [8.377, 2.676, 10.632], [7.366, 5.469, 11.305], [2.014, 4.046, 11.978], [1.323, 4.971, 5.784], [8.034, 4.657, 5.506], [4.728, 7.453, 5.93], [4.507, 6.543, 8.384], [7.152, 0.854, 8.631], [3.943, 8.838, 6.226], [4.405, 7.818, 10.372], [4.949, 4.838, 6.232], [10.462, 5.3, 9.571], [9.481, 3.463, 7.33], [6.614, 1.457, 5.434], [8.233, 0.871, 7.412], [0.058, 4.29, 5.044], [8.027, 10.219, 12.24], [3.541, 1.69, 10.102], [5.072, 6.419, 9.901], [1.112, 4.947, 7.412], [1.286, 8.006, 5.764], [9.68, 2.163, 9.797], [2.727, 9.679, 10.029], [4.82, 10.1, 5.799], [6.773, 6.34, 7.197], [7.931, 4.234, 10.437], [10.011, 7.84, 9.639], [9.26, 3.594, 5.713], [5.319, 1.043, 6.289], [2.78, 2.844, 9.191], [5.024, 2.891, 12.388], [3.216, 8.336, 9.328], [9.29, 6.03, 7.395], [9.034, 8.709, 5.686], [0.013, 8.662, 5.036], [8.076, 6.075, 6.313], [2.578, 8.879, 5.376], [1.52, 6.485, 5.287], [8.101, 0.973, 5.789], [7.361, 9.912, 9.417], [4.796, 4.414, 12.028], [0.642, 6.704, 10.156], [9.091, 8.22, 13.491], [3.565, 8.89, 7.805], [4.25, 2.17, 5.893], [4.707, 9.586, 15.929], [8.7, 2.518, 12.215], [7.11, 5.341, 23.257], [6.981, 0.987, 14.492], [4.397, 5.578, 23.357], [5.338, 9.252, 19.566], [0.756, 6.897, 14.887], [6.326, 0.3, 20.032], [8.196, 3.872, 20.398], [4.514, 1.675, 23.397], [8.421, 0.226, 23.399], [1.106, 0.882, 10.953], [3.65, 1.56, 14.989], [9.778, 8.924, 19.503], [1.766, 2.667, 12.847], [7.179, 7.268, 22.571], [1.615, 3.534, 21.788], [5.476, 7.291, 23.79], [0.195, 3.458, 23.376], [9.724, 0.295, 18.522], [1.131, 9.901, 20.016], [10.14, 6.555, 13.321], [2.54, 4.027, 19.718], [0.078, 0.545, 16.616], [8.576, 1.22, 21.079], [7.828, 5.071, 18.036], [9.772, 9.048, 23.192], [3.546, 9.429, 21.142], [4.188, 5.34, 19.67], [10.22, 2.656, 16.846], [9.178, 2.098, 19.426], [8.238, 8.026, 23.964], [8.524, 6.151, 21.426], [9.388, 5.078, 22.951], [5.905, 1.925, 21.964], [1.491, 3.529, 17.932], [2.928, 2.084, 22.315], [5.108, 5.365, 21.542], [9.513, 4.578, 14.555], [2.543, 4.99, 22.794], [3.192, 10.467, 23.556], [8.697, 8.982, 21.482], [6.599, 3.846, 21.809], [4.958, 1.952, 17.208], [9.144, 10.043, 15.821], [1.808, 10.349, 15.701], [10.471, 6.738, 23.437], [4.387, 8.905, 23.026], [6.758, 6.965, 18.016], [3.618, 0.509, 16.803], [4.845, 3.625, 23.871], [5.705, 10.486, 23.517], [8.232, 3.265, 22.855], [5.555, 3.758, 19.837], [4.953, 5.098, 17.747], [9.371, 5.485, 19.657], [10.441, 3.664, 19.238], [9.599, 1.77, 22.734], [1.981, 1.651, 17.624], [0.42, 0.32, 23.344], [0.627, 8.567, 17.796], [6.164, 3.301, 17.949], [7.041, 0.085, 21.891], [2.275, 8.38, 19.303], [6.316, 8.583, 14.084], [3.091, 7.318, 23.252], [1.901, 0.188, 21.823], [3.651, 9.702, 18.492], [1.507, 6.796, 22.045], [6.012, 8.739, 21.624], [0.585, 1.83, 21.216], [0.27, 5.083, 21.379], [1.049, 8.764, 22.16], [7.784, 2.254, 18.152], [3.284, 4.894, 12.512], [6.628, 8.904, 18.129], [10.184, 3.046, 13.405], [2.129, 0.925, 13.962], [2.233, 4.834, 16.554], [2.924, 6.804, 20.471], [0.186, 1.424, 14.445], [8.547, 6.314, 11.931], [0.74, 7.006, 11.719], [8.616, 7.343, 18.91], [5.889, 7.074, 16.209], [5.678, 2.526, 14.538], [3.878, 7.307, 14.816], [0.43, 7.281, 20.06], [3.108, 0.168, 12.435], [7.965, 8.679, 11.09], [8.917, 4.169, 16.496], [2.84, 7.044, 17.714], [7.083, 3.632, 16.003], [4.025, 5.74, 16.054], [1.081, 6.83, 16.775], [10.327, 5.437, 17.501], [7.957, 9.746, 14.275], [5.428, 7.059, 19.474]]}, "structure_after_r2SCAN": {"cell_angstrom": [10.5, 10.5, 29.0], "elements": "O O O Si O O Si Si O O O O O O Si O O Si Si O O O Si O O Si Si Si Si O O O Si Si O O O O O O O O O Si O Si O O O O O O Si Si Si O Si O Si O Si O O Si O Si Si O O O O O O O Hf Hf O O O Hf O O O Hf O Hf Hf O O O O Hf O Hf O O Hf O Hf O Hf O O Hf O Hf O O O O O O Hf O O O O Hf Hf Hf O O O O O Hf O Hf O O O Hf Hf Hf O O Hf O Hf O O O O O O O Sn Sn O O O O O O O Ce O O O Ce Sn O O Sn Sn O Sn O", "tags": "010101000100110001111001111100000010100001110011001100111000000011110011212111122111122221111111211112222122122221112211222111121211211221221121111111111111111111111111", "positions_angstrom": [[1.491, 1.993, 8.658], [4.84, 5.009, 10.448], [9.067, 2.102, 5.153], [5.615, 8.321, 14.899], [9.126, 8.83, 7.31], [5.052, 4.407, 14.575], [10.117, 4.784, 8.034], [3.852, 3.66, 6.322], [1.049, 8.034, 7.377], [6.76, 6.668, 10.185], [8.272, 7.332, 5.31], [5.706, 0.946, 7.88], [7.205, 1.968, 9.8], [0.09, 10.219, 8.835], [5.2, 6.271, 6.936], [8.322, 10.027, 5.115], [3.523, 3.583, 7.882], [0.418, 1.149, 9.524], [2.753, 0.443, 10.821], [2.35, 3.849, 10.326], [6.384, 5.258, 12.38], [2.605, 4.09, 5.409], [10.39, 8.672, 8.313], [2.119, 7.068, 9.391], [0.654, 4.6, 12.273], [8.393, 2.734, 10.588], [7.479, 5.533, 11.207], [2.185, 4.078, 11.925], [1.323, 4.971, 5.784], [8.034, 4.657, 5.506], [4.728, 7.453, 5.93], [4.507, 6.543, 8.384], [7.152, 0.854, 8.631], [3.943, 8.838, 6.226], [4.436, 7.856, 10.349], [4.949, 4.838, 6.232], [10.485, 5.262, 9.566], [9.481, 3.463, 7.33], [6.614, 1.457, 5.434], [8.233, 0.871, 7.412], [0.058, 4.29, 5.044], [8.4, 10.392, 12.059], [3.584, 1.597, 9.985], [5.144, 6.475, 9.886], [1.112, 4.947, 7.412], [1.286, 8.006, 5.764], [9.708, 2.172, 9.813], [2.621, 9.589, 9.989], [4.82, 10.1, 5.799], [6.773, 6.34, 7.197], [7.964, 4.288, 10.298], [10.072, 7.806, 9.629], [9.26, 3.594, 5.713], [5.319, 1.043, 6.289], [2.818, 2.803, 9.159], [5.24, 2.937, 12.235], [3.222, 8.284, 9.296], [9.29, 6.03, 7.395], [9.034, 8.709, 5.686], [0.013, 8.662, 5.036], [8.076, 6.075, 6.313], [2.578, 8.879, 5.376], [1.52, 6.485, 5.287], [8.101, 0.973, 5.789], [7.363, 9.919, 9.421], [4.955, 4.483, 12.039], [0.713, 6.656, 10.093], [9.385, 8.322, 13.202], [3.565, 8.89, 7.805], [4.25, 2.17, 5.893], [5.113, 9.656, 15.628], [8.721, 2.708, 12.182], [7.66, 5.384, 22.99], [7.584, 1.141, 14.431], [4.948, 5.621, 23.09], [5.863, 9.311, 19.317], [0.922, 7.006, 14.712], [6.87, 0.358, 19.756], [8.739, 3.898, 20.125], [5.065, 1.719, 23.129], [8.972, 0.27, 23.132], [1.166, 0.894, 10.948], [4.021, 1.644, 14.777], [10.303, 8.978, 19.267], [1.995, 2.712, 12.81], [7.73, 7.312, 22.303], [2.166, 3.577, 21.521], [6.026, 7.334, 23.523], [0.746, 3.502, 23.109], [10.182, 0.356, 18.294], [1.671, 9.943, 19.739], [10.307, 6.53, 13.193], [3.065, 4.123, 19.429], [0.446, 0.552, 16.378], [9.116, 1.263, 20.825], [8.299, 5.183, 17.809], [10.322, 9.092, 22.925], [4.116, 9.5, 20.882], [4.729, 5.392, 19.416], [10.798, 2.697, 16.48], [9.697, 2.181, 19.2], [8.789, 8.07, 23.696], [9.075, 6.194, 21.159], [9.938, 5.121, 22.684], [6.455, 1.968, 21.696], [1.996, 3.607, 17.647], [3.479, 2.128, 22.048], [5.658, 5.408, 21.275], [9.795, 4.57, 14.435], [3.094, 5.034, 22.527], [3.743, 10.511, 23.289], [9.247, 9.025, 21.214], [7.15, 3.89, 21.542], [5.48, 1.964, 16.934], [9.568, 9.903, 15.682], [2.197, 10.421, 15.534], [11.021, 6.781, 23.169], [4.938, 8.948, 22.759], [7.302, 7.09, 17.707], [4.07, 0.576, 16.585], [5.395, 3.669, 23.604], [6.256, 10.529, 23.25], [8.783, 3.308, 22.588], [6.085, 3.789, 19.58], [5.368, 5.076, 17.465], [9.923, 5.561, 19.392], [10.974, 3.687, 18.965], [10.15, 1.813, 22.466], [2.527, 1.743, 17.443], [0.97, 0.364, 23.077], [1.126, 8.596, 17.558], [6.624, 3.352, 17.686], [7.592, 0.128, 21.624], [2.79, 8.425, 18.981], [6.74, 8.73, 13.778], [3.641, 7.362, 22.985], [2.452, 0.232, 21.556], [4.175, 9.762, 18.236], [2.058, 6.839, 21.778], [6.563, 8.783, 21.356], [1.119, 1.885, 20.94], [0.816, 5.118, 21.105], [1.6, 8.808, 21.892], [8.449, 2.511, 17.743], [3.425, 4.941, 12.485], [7.13, 9.008, 17.84], [10.346, 3.001, 13.285], [2.444, 1.0, 13.828], [2.68, 4.95, 16.244], [3.459, 6.873, 20.167], [0.381, 1.282, 14.158], [8.694, 6.34, 11.824], [0.935, 6.951, 11.637], [9.138, 7.429, 18.65], [6.333, 7.172, 15.921], [6.071, 2.586, 14.315], [4.348, 7.362, 14.476], [0.945, 7.309, 19.809], [3.271, 0.121, 12.304], [8.066, 8.748, 11.102], [9.302, 4.089, 16.379], [3.348, 7.157, 17.342], [7.414, 3.778, 15.761], [4.495, 5.838, 15.78], [1.533, 6.843, 16.519], [10.819, 5.452, 17.298], [8.406, 9.885, 14.093], [5.97, 7.105, 19.156]]}, "run_times": ["melt and quench of 2 cells with the learned potential PET-MAD, 64 runs (168 atoms): 2,030 to 7,468 s each on 4 vCPUs (AMD EPYC, Intel Xeon).", "r²SCAN relaxation, 128 runs (168 atoms): 374 to 7,427 s each on 16 vCPUs (AMD EPYC, Intel Xeon).", "HSE06 single point, 3 runs (168 atoms): 549 to 1,929 s each on 16 vCPUs (AMD EPYC, Intel Xeon)."]}